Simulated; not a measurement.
{"what": "The least recoil energy that knocks CuH off a surface, as in sputtering and in the ion step of plasma atomic layer etching", "surface": "bare Cu(111), then modified (added H: 9 in the cell, or 13.7 per nm²)", "kick": "It's given to the group CuH, led by its Cu, with ligands that it shared with its neighbours, along the outward normal.", "series": "Other records change the material, its ending, the modifier, its coverage, the kicked atoms or the angle.", "method": "Born–Oppenheimer molecular dynamics in plane-wave PAW DFT, with r²SCAN in VASP, a cutoff of 400 eV and no dipole correction. It has a shifted 2×2 mesh, Gaussian smearing of 0.2 eV, whose free energy it follows, and the PAW files Cu and H.", "search": "The kicked atoms are given one common velocity, and the rest start still, at 0 K. Velocity Verlet moves them on VASP's forces, with no thermostat and a time step that keeps each move under about 0.1 Å. As bonds stretch, the electrons are solved again from spin-polarised starts, and a lower state is taken. A trial near the threshold then goes back to about where that state became the lower. The energy that it still gains is added to the outward motion of the kicked atoms and their ligands. A trial ends once the leading atom has turned back, or has come clear, with whatever it carries, by 2.5 Å more than the covalent radii's sum and at least 4 Å, or by 0.8 Å less once it's over the whole slab and pulled by under 0.2 eV/Å. One that does neither in 1.6 ps or 700 steps, or that nears the slab's next image, counts as not leaving. One that is clear counts as leaving if it has energy to spare. That is its kinetic energy along the normal, less the binding that remains and the numerical drift of the total energy, of which a hot molecule, or one with atoms that weren't kicked, is charged only its rise's share. The binding comes from the slab and the fragment calculated apart, each neutral and as it stands. Kicks are tried until one that takes it off and one that doesn't lie within 6%. That assumes that a stronger kick never does less, which can fail where the atom runs into others or can take them with it. Where that seemed likely, a weaker kick was tried too.", "limits": "This is one site and one direction, and counts only the first flight. What leaves is taken to be neutral, and the electrons stay in their lowest state that was found. Their total spin is free to change, which a real flight may be too quick for, and would then cost more. There are no vibrations, which would spread the threshold, and no spin–orbit coupling, which would lower it for a heavy open-shell atom. It isn't the ion energy at which sputtering begins, since an ion passes on only part of its energy, and that has to be turned outwards.", "check_against_measurements": "Three thresholds in r²SCAN were checked against electron-beam damage. A threshold's largest part is the energy to free an atom, which was checked by 24 elements' cohesive energies, without zero-point or spin–orbit terms. In r²SCAN those are a mean of 0.36 eV (6%) off, and the differences between elements 0.51 eV (25%), of which 94% have the right sign. The three thresholds meet the marks that were set beforehand, but those differences miss theirs, of 20%, so a comparison between elemental solids is rough. Cu's own cohesive energy is 3.86 eV, 10.7% over the measured one (Kittel, 2005). Its bonds to other elements weren't checked.", "slab": "Cu₆₀H₉, over 66 Å². The slab was cut from the bulk crystal, with 5 atomic layers. The lowest 2 are held at the bulk's places. The modified layer is the lowest, in r²SCAN+rVV10 in our DFT code, of those that learned potentials proposed after 13,490 trial structures. A plasma leaves a layer that is less ordered, and often thicker. Its lattice is r²SCAN+rVV10's, from our DFT code. Its free atoms were relaxed in r²SCAN in VASP, to a largest force of 0.03 eV/Å.", "threshold_in_r²SCAN": {"eV": 5.53, "between_eV": [5.418, 5.716], "found": "where the spare energy vanishes, by interpolation", "the_Cu_leaves_just_above_it_as": "Cu"}, "the_kicked_atoms": {"about": "In r²SCAN, before the kick. Bonds are judged by distance, up to 1.25 times the covalent radii's sum, but none is counted between a compound's cations, and only one for an H on a non-metal. Bader's charges scatter by about 0.1 e between like atoms.", "kicked_mass_Da": 64.6, "depth_of_the_Cu_under_the_highest_atom_Å": 0.79, "bonds_to_the_rest_Å": {"Cu–Cu": [2.52, 2.53, 2.53, 2.53, 2.53, 2.53, 2.67, 2.67, 2.67], "Cu–H": [1.74, 1.74], "H–Cu": [1.69, 1.69]}, "bonds_within_the_group_Å": {"Cu–H": [1.74]}, "in_the_way": "Going straight, a kicked Cu would pass 1.55 Å from H 68. They're 1.74 Å apart at rest, and their covalent radii sum to 1.63.", "Bader_charges_e": {"the_kicked_Cu": 0.25, "the_whole_group": 0.0, "mean_of_the_atoms_that_hold_it": {"Cu": 0.11, "H": -0.25}}}, "frozen_removal_energy": {"about": "The energy to take the kicked atoms far away with every atom frozen, theirs and the slab's, as single points on the r²SCAN structure. The slab and the free atoms are each neutral, and each the lowest that a few starting spins led to. The other methods start from r²SCAN's electronic states, and only rVV10 has long-range dispersion. Nothing relaxes, so it's more than a desorption energy.", "eV": {"r²SCAN": 5.22, "r²SCAN+rVV10": 5.52, "PBEsol": 5.45, "RPBE": 3.78}, "the_methods": "agree that it costs energy", "spread_eV": 1.74, "spread_%_of_r²SCAN's": 33.3, "moments_in_r²SCAN_μB": {"free CuH": 0, "the slab that is left": 0.01}}, "trials_in_r²SCAN": [{"kick_eV": 5.418, "outcome": "Cu comes clear, but would fall back", "kicked_atoms_that_the_Cu_left_behind": ["H"], "after_fs": 247, "steps_calculated": 145, "highest_rise_of_the_group's_centre_Å": 3.99, "kinetic_energy_along_the_normal_eV": 0.03, "binding_that_remains_eV": 0.13, "spare_eV": -0.13, "gained_by_changes_of_spin_state_eV": 0.04, "drift_of_the_total_energy_%_of_the_kick": 0.8}, {"kick_eV": 5.716, "outcome": "Cu leaves", "kicked_atoms_that_the_Cu_left_behind": ["H"], "after_fs": 207, "steps_calculated": 123, "highest_rise_of_the_group's_centre_Å": 4.24, "kinetic_energy_along_the_normal_eV": 0.22, "binding_that_remains_eV": 0.09, "spare_eV": 0.22, "gained_by_changes_of_spin_state_eV": 0.02, "drift_of_the_total_energy_%_of_the_kick": -1.5}, {"kick_eV": 7.608, "outcome": "Cu leaves", "kicked_atoms_that_the_Cu_left_behind": ["H"], "after_fs": 111, "steps_calculated": 63, "highest_rise_of_the_group's_centre_Å": 3.99, "kinetic_energy_along_the_normal_eV": 2.41, "binding_that_remains_eV": 0.15, "spare_eV": 2.18, "gained_by_changes_of_spin_state_eV": 0.04, "drift_of_the_total_energy_%_of_the_kick": 1.1}], "the_slowest_flight_that_left": {"about": "In r²SCAN, after the kick of 5.716 eV. The rise, the kinetic energy and the pull are along the normal, for the centre of mass of the kicked atoms with any ligands that hung on them, less any that have broken away. Their moment is that within the PAW spheres, which hold only part of it.", "columns": ["fs", "rise_Å", "kinetic_energy_eV", "the_cell's_potential_energy_eV", "pull_back_eV_per_Å", "moment_μB"], "rows": [[13.95, 0.57, 5.2, 0.29, 1.19, 0.0], [26.97, 1.07, 4.81, 0.9, 0.94, 0.0], [40.17, 1.55, 3.99, 1.69, 2.13, 0.0], [55.57, 2.04, 2.87, 2.67, 2.19, 0.0], [73.17, 2.51, 1.84, 3.74, 2.25, 0.0], [99.57, 3.03, 0.96, 4.68, 1.54, 0.0], [132.57, 3.5, 0.5, 5.03, 0.5, 0.24], [180.97, 4.01, 0.27, 5.18, 0.17, 0.32]], "hardest_pull_eV_per_Å": 2.37, "at_a_rise_of_Å": 1.84, "as_Cu_comes_clear": {"angle_from_the_normal_deg": 0, "kinetic_energy_of_its_sideways_motion_eV": 0.0, "kinetic_energy_of_the_slab_eV": 0.18, "largest_move_of_an_atom_of_the_slab_Å": 0.48}}, "tests_of_the_method": {"The frozen removal energy in r²SCAN on a shifted 4×4 mesh": {"eV": 5.21, "difference_eV": -0.01, "difference_%": -0.2}}, "structure": {"about": "In Å, with atoms counted from 0.", "cell": [[8.721, 0.0, 0.0], [-4.36, 7.553, 0.0], [0.0, 0.0, 23.2]], "symbols": ["Cu", "Cu", "Cu", "Cu", "Cu", "Cu", "Cu", "Cu", "Cu", "Cu", "Cu", "Cu", "Cu", "Cu", "Cu", "Cu", "Cu", "Cu", "Cu", "Cu", "Cu", "Cu", "Cu", "Cu", "Cu", "Cu", "Cu", "Cu", "Cu", "Cu", "Cu", "Cu", "Cu", "Cu", "Cu", "Cu", "Cu", "Cu", "Cu", "Cu", "Cu", "Cu", "Cu", "Cu", "Cu", "Cu", "Cu", "Cu", "Cu", "Cu", "Cu", "Cu", "Cu", "Cu", "Cu", "Cu", "Cu", "Cu", "Cu", "Cu", "H", "H", "H", "H", "H", "H", "H", "H", "H"], "positions": [[-1.454, 2.518, 2.0], [-1.454, 5.035, 2.0], [-3.634, 6.294, 2.0], [0.727, 1.259, 2.0], [0.727, 3.776, 2.0], [2.907, 0.0, 2.0], [2.907, 2.518, 2.0], [2.907, 5.035, 2.0], [0.727, 6.294, 2.0], [5.087, 1.259, 2.0], [5.087, 3.776, 2.0], [7.267, 0.0, 2.0], [-0.727, 1.259, 4.056], [-0.727, 3.776, 4.056], [-2.907, 5.035, 4.056], [1.454, 0.0, 4.056], [1.454, 2.518, 4.056], [-0.727, 6.294, 4.056], [3.634, 1.259, 4.056], [3.634, 3.776, 4.056], [1.454, 5.035, 4.056], [5.814, 0.0, 4.056], [5.814, 2.518, 4.056], [3.634, 6.294, 4.056], [-0.004, 0.001, 6.108], [-0.007, 2.509, 6.109], [-2.181, 3.776, 6.118], [-2.178, 6.29, 6.11], [2.178, 1.253, 6.116], [-0.005, 5.035, 6.111], [4.356, -0.007, 6.109], [4.355, 2.517, 6.11], [2.183, 3.773, 6.108], [2.176, 6.289, 6.115], [6.542, 1.254, 6.11], [4.356, 5.025, 6.109], [-3.629, 6.29, 8.136], [0.724, 1.262, 8.198], [-1.461, 2.509, 8.197], [-1.453, 5.037, 8.202], [2.906, -0.01, 8.205], [0.72, 3.779, 8.137], [0.718, 6.289, 8.205], [5.078, 1.244, 8.139], [2.899, 2.518, 8.198], [2.91, 5.035, 8.198], [7.271, -0.006, 8.198], [5.083, 3.766, 8.197], [-2.89, 4.996, 10.256], [1.469, 0.03, 10.252], [-0.73, 1.258, 10.428], [-0.777, 3.773, 10.256], [-0.729, 6.291, 10.443], [1.408, 2.59, 10.263], [1.47, 5.065, 10.252], [5.836, -0.042, 10.254], [3.581, 1.258, 10.254], [3.633, 3.774, 10.429], [3.717, 6.292, 10.263], [5.768, 2.441, 10.26], [-0.018, 2.587, 11.202], [6.482, 1.207, 11.195], [0.063, -0.025, 11.198], [-4.296, 5.055, 11.203], [0.825, 6.286, 11.23], [2.124, 3.819, 11.198], [4.342, 2.442, 11.195], [-1.507, 4.947, 11.233], [2.849, 0.081, 11.231]], "held_atoms": [0, 1, 2, 3, 4, 5, 6, 7, 8, 9, 10, 11, 12, 13, 14, 15, 16, 17, 18, 19, 20, 21, 22, 23], "kicked_atoms": [52, 67], "direction_of_the_kick": [0, 0, 1], "moves_of_over_0.2_Å_by_the_end_of_the_trial_at_5.716_eV": {"Cu 52": [0.0, 0.0, 4.3], "H 64": [0.41, -0.08, 0.22], "H 68": [-0.28, 0.33, 0.22]}}, "run_times": ["r²SCAN relaxation in VASP (69 atoms): 2,457 s on 32 vCPUs (Intel Xeon).", "single point in VASP (r²SCAN), 7 runs (67 to 69 atoms): 345 to 1,154 s each on 32 vCPUs (AMD EPYC, Intel Xeon).", "single points of a free atom or molecule in VASP, in several spin states (r²SCAN), 2 runs (1 to 2 atoms): 79 to 103 s each on 16 vCPUs (AMD EPYC, Intel Xeon).", "a leg of a r²SCAN trajectory in VASP, 13 runs (69 atoms): 1,172 to 7,818 s each on 32 vCPUs (AMD EPYC, Intel Xeon).", "single points in VASP (r²SCAN, r²SCAN+rVV10, PBEsol, RPBE), 2 runs (67 to 69 atoms): 440 to 524 s each on 32 vCPUs (AMD EPYC, Intel Xeon).", "single points of a free atom or molecule in VASP, in several spin states (r²SCAN, r²SCAN+rVV10, PBEsol, RPBE) (2 atoms): 98 s on 16 vCPUs (AMD EPYC).", "r²SCAN single point in VASP, with Bader's charges by critic2 (69 atoms): 338 s on 32 vCPUs (AMD EPYC)."]}